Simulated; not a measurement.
{"formula": "Ce2Fe12Co5", "space_group": "R-3m", "property": "Bader charges", "method": {"name": "r²SCAN, with Bader's analysis of the density", "program": "our DFT code", "known_error": "In our tests on over 100 crystals, our DFT code's and VASP's mean charges of an element differed by 0.01 e in the median, and by about 0.3 e at most, in perchlorates, where our DFT code's match a calculation with all the electrons."}, "notes": ["Sites are numbered by element in the order of the structure's list, and are given only where an element's atoms differ by 0.05 e or more.", "A Bader charge is not an oxidation state: in a salt it's usually smaller, and in an alloy it also counts how the atoms share the space.", "Our own script averages the atoms' charges, and gives any maximum of the density on a bond between two like atoms of a non-metal or metalloid to those atoms.", "Electrons between the atoms, as in an electride, count as an atom's unless the density has a maximum there.", "The remaining notes are on the crystal's structure and ground state.", "r²SCAN leaves the 4f electron of trivalent Ce at the Fermi level, which can make an insulator a metal. A partly filled 4f shell has several states in r²SCAN, and a calculation can end in one that is up to 0.1 eV per atom above the lowest. r²SCAN puts the magnetic metals Cr, Fe and Co too low in energy beside many of their compounds, so one that has been made can seem unstable, most of all where that element is among its competing phases.", "r²SCAN can give a metal moments that are too large, or that the real one lacks, and can choose the wrong order."], "values": {"mean_charges_e": {"Ce": 1.38, "Fe": -0.1, "Co": -0.32}, "charges_of_unlike_sites_e": {"Fe1": -0.06, "Fe2": -0.14, "Co1": -0.09, "Co2": -0.47}, "mean_basin_volumes_Å3": {"Ce": 19.0, "Fe": 13.1, "Co": 12.7}}, "structure": {"cell": {"a": 8.492, "c": 12.457}, "sites": [["Ce", "6c", 0, 0, 0.3478], ["Fe", "18f", 0.293, 0, 0], ["Fe", "18h", 0.1622, 0.8378, 0.1741], ["Co", "6c", 0, 0, 0.0922], ["Co", "9d", 0.5, 0, 0.5]], "relaxed_in": "r²SCAN", "starting_structure": "a calculated one from the Materials Project"}, "ground_state": {"method": "r²SCAN", "program": "our DFT code", "energy_above_hull_meV_per_atom": 125, "magnetic_order": "ferrimagnetic"}, "run_times": {"this_property": ["Our DFT code, r²SCAN single point with Bader charges (19 atoms, 400 k-points, spin-polarised): 88 s on 16 vCPUs (AMD EPYC)."]}}